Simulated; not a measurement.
{"formula": "BiMn2O5", "space_group": "Pbam", "property": "magnetic ordering temperature, exchange couplings and magnons", "method": {"name": "r²SCAN+U (U = 1.7 eV on Mn) fit to collinear orders' energies, with a classical Monte Carlo", "program": "The DFT code and UppASD 6.0.2", "known_error": "On oxides and fluorides with a U it was mostly too low, and came within a quarter of the measured ordering temperature for 7 of 9 in our first test but only 1 of 11 in a second, where it gave 0.1 to 2 times the measured one, and it was far too high for a ferromagnetic iodide."}, "notes": ["These values belong to the calculated collinear order, which may well not be the real one, and another order would have others.", "The couplings are from the energies of collinear orders, with the relaxed crystal held. 23 runs were made, in cells of up to 64 atoms. The k-meshes have 12 to 24 points.", "The model leaves out anisotropy, which can hold a collinear order against a small gain.", "The Curie–Weiss temperature is much rougher than an ordering temperature, and can have the wrong sign where couplings compete.", "A coupling's neighbours are the number of such pairs that an atom of its first site has, on average.", "With a U the couplings and magnons may still be too strong. Classical spins order too low, which can hide that in the temperature.", "An element's sites are numbered as they come in the structure.", "The values leave out spin–orbit coupling.", "The remaining notes are on the crystal's structure and ground state.", "In our tests on oxides, the gap in r²SCAN with a U missed measured ones by 0.5 eV on average, and was about as often too wide as too narrow.", "r²SCAN+U can choose the wrong magnetic order, or give one to a crystal that really has none."], "caution": "Some of these results are doubtful; see the notes after them.", "structure": {"cell": {"a": 7.562, "b": 8.555, "c": 5.785}, "sites": [["Bi", "4g", 0.158, 0.3348, 0], ["Mn", "4e", 0, 0, 0.259], ["Mn", "4h", 0.0927, 0.6503, 0.5], ["O", "4f", 0, 0.5, 0.2859], ["O", "4g", 0.1543, 0.0561, 0], ["O", "4h", 0.1448, 0.0727, 0.5], ["O", "8i", 0.1128, 0.8004, 0.2531]], "relaxed_in": "r²SCAN+U (U = 1.7 eV on Mn)", "starting_structure": "a measured one from the Crystallography Open Database"}, "values": {"neel_temperature_K": null, "mean_field_temperature_K": null, "curie_weiss_temperature_K": 48, "model_keeps_the_order": false, "magnon_bandwidth_meV": null, "mean_spins_with_what_they_induce_μB": {"Mn1": 3.0, "Mn2": 4.0}, "chief_couplings": [{"pair": "Mn1–Mn1", "distance_Å": 2.79, "neighbours": 1, "spins": "parallel", "J_meV": 7.9}, {"pair": "Mn1–Mn1", "distance_Å": 3.0, "neighbours": 1, "spins": "parallel", "J_meV": 4.8}, {"pair": "Mn1–Mn1", "distance_Å": 5.78, "neighbours": 2, "spins": "parallel", "J_meV": -1.0}, {"pair": "Mn2–Mn2", "distance_Å": 2.93, "neighbours": 1, "spins": "opposed", "J_meV": -14.6}, {"pair": "Mn2–Mn2", "distance_Å": 4.15, "neighbours": 2, "spins": "half opposed", "J_meV": -0.33}, {"pair": "Mn1–Mn2", "distance_Å": 3.37, "neighbours": 2, "spins": "half opposed", "J_meV": 3.4}, {"pair": "Mn1–Mn2", "distance_Å": 3.62, "neighbours": 2, "spins": "parallel", "J_meV": 4.9}, {"pair": "Mn1–Mn2", "distance_Å": 5.36, "neighbours": 2, "spins": "half opposed", "J_meV": 0.8}, {"pair": "Mn1–Mn2", "distance_Å": 5.51, "neighbours": 2, "spins": "parallel", "J_meV": 0.5}]}, "measured": ["The measured magnetic order is antiferromagnetic, non-collinear, doubling the 7.5 Å and 5.8 Å axes, by neutron diffraction, on a powder, at low temperature (quoted by Granado et al., arXiv:0711.4742, 2007).", "The measured Néel temperature is 39 K (quoted by Vecchini et al., arXiv:0710.2065, 2007).", "A real order can be non-collinear, or repeat over a longer distance than any of the few arrangements that are calculated.", "Measured: Curie-Weiss temperature -236 K (Curie-Weiss fit 350 to 1200 K, magnetic susceptibility).", "Measured: Curie-Weiss temperature -236 K (orthorhombic)."], "ground_state": {"method": "r²SCAN+U", "program": "dft", "energy_above_hull_meV_per_atom": 0, "magnetic_order": "antiferromagnetic"}, "notes_on_the_results": {"notes": ["They are fitted to E = −Σ J e·e over pairs of unit vectors, so a positive J favours parallel spins. There are 16 couplings, out to 6.4 Å, which take in those of longer bonds. Of the couplings, 7 are too small to tell from none, and taken as none. The fit misses the energies by 0.27 meV per spin, where those energies span 23 meV per spin. So large a misfit could hide weak couplings that matter, so the results are rough.", "All of one atom's couplings add up to: Mn1 +21.6, Mn2 +25.5 meV. In such a sum each counts as positive where it favours this order. In the model, parallel spins lie 3.3 meV per spin above this order, with the structure held.", "Cooled in UppASD, the model ends in a spiral or canted state, 1.4 meV per spin below this order. That gain is 10.7% of the cooled state's energy. In that state the Mn1–Mn2 pairs at 3.37 Å that are opposed in this order have a mean cosine of +0.61, and the Mn1–Mn2 pairs at 3.62 Å that are parallel in this order have a mean cosine of +0.79.", "In a classical Monte Carlo (UppASD) the cooled state orders at 44 K, against 103 K in mean field. Since that state isn't the collinear order that was calculated, neither of its temperatures is given as a value.", "With the same couplings, quantum spins that all had one S would have mean-field and Curie–Weiss temperatures (S + 1)/S times as large as these classical ones. But the model's moments differ in size, and if the real spins do too, no such factor holds.", "The remaining notes are on the crystal's structure and ground state.", "An atom of Mn has a shortest bond of 1.88 Å, against 1.73 in the starting structure. So it may have ended in a higher spin state than the real crystal's, and then the structure, moments and gap aren't the real one's."]}, "run_times": {"this_property": ["r²SCAN+U single point, 21 runs (spin-polarised): from 14 s (32 atoms, 24 k-points) to 63 s (64 atoms, 16 k-points) on 16 vCPUs (AMD EPYC), summing to 11 min.", "r²SCAN+U single point, 2 runs (32 atoms, 24 k-points, spin-polarised): 37 s each on 4 vCPUs (AMD EPYC).", "UppASD, classical Heisenberg Monte Carlo temperature scan with the model's ground state (16 spins and 92 couplings per cell, supercells of some thousands of spins): 36 s on 16 vCPUs (AMD EPYC).", "Together these used 3.1 vCPU-hours."]}}